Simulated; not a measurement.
{"formula": "Sr2Pd2Ga", "space_group": "Fdd2", "property": "Bader charges", "method": {"name": "r²SCAN, with Bader's analysis of the density", "program": "our DFT code", "known_error": "In our tests on over 100 crystals, our DFT code's and VASP's mean charges of an element differed by 0.01 e in the median, and by about 0.3 e at most, in perchlorates, where our DFT code's match a calculation with all the electrons."}, "notes": ["A Bader charge is not an oxidation state: in a salt it's usually smaller, and in an alloy it also counts how the atoms share the space.", "Our own script averages the atoms' charges, and gives any maximum of the density on a bond between two like atoms of a non-metal or metalloid to those atoms.", "Electrons between the atoms, as in an electride, count as an atom's unless the density has a maximum there."], "caution": "The crystal's structure or ground state is in some doubt; see the notes after the results.", "values": {"mean_charges_e": {"Sr": 1.3, "Pd": -1.14, "Ga": -0.32}, "mean_basin_volumes_Å3": {"Sr": 20.5, "Pd": 28.0, "Ga": 24.4}}, "structure": {"cell": {"a": 10.292, "b": 15.863, "c": 5.948}, "sites": [["Sr", "16b", 0.0821, 0.201, 0], ["Pd", "16b", 0.0887, 0.1282, 0.4948], ["Ga", "8a", 0, 0, 0.276]], "relaxed_in": "r²SCAN", "starting_structure": "a calculated one, made by putting other elements into a structure from the Materials Project or the Crystallography Open Database and relaxing it with the learned potential PET-OMat"}, "ground_state": {"method": "r²SCAN", "program": "our DFT code", "energy_above_hull_meV_per_atom": 0, "magnetic_order": "none"}, "notes_on_the_results": {"notes": ["The remaining notes are on the crystal's structure and ground state.", "Learned potentials relaxed some other structures of this formula and put them higher, and DFT didn't calculate them, so one may still be lower."]}, "run_times": {"this_property": ["Our DFT code, r²SCAN single point with Bader charges (10 atoms, 448 k-points): 25 s on 16 vCPUs (AMD EPYC)."]}}